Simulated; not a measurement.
{"formula": "Rb2AgCl7", "space_group": "C2/m", "property": "electric field gradients and quadrupole couplings", "method": {"name": "r²SCAN+rVV10", "program": "dft", "known_error": "In our tests on 74 crystals, 83 quadrupole couplings of various elements lay typically 10% from the measured ones, and within 25% four times in five, though small ones can be far off."}, "notes": ["The gradients are for atoms at rest. Vzz is the tensor's principal value of largest size. A coupling is the size of eQVzz/h, for the isotope's tabulated quadrupole moment Q (Stone, IAEA, INDC(NDS)-0833, 2021). A site's number counts its element's sites in the structure's order.", "The remaining notes are on the crystal's structure and ground state.", "DFT overbinds the Cl₃⁻ ion. In our test of the free ion, Cl⁻ and Cl₂ bind by 1.07 eV in CCSD(T), but by 1.50 in r²SCAN and 1.29 in HSE06. So a crystal that holds it can seem more stable than it is, by about that difference for each ion. In our tests on three salts of Br₃⁻ and I₃⁻, which are measured from the solid halogens, r²SCAN and HSE06 differed by under 0.1 eV, against 0.6 to 0.7 for those of F₃⁻.", "r²SCAN+rVV10 puts Cu's and Ag's filled d levels too high, so such a compound's gap is typically 1 to 2 eV too narrow, and can close."], "caution": "Some of these results are doubtful; see the notes after them.", "structure": {"cell": {"a": 11.586, "b": 6.823, "c": 8.531, "beta": 121}, "sites": [["Rb", "4i", 0.2648, 0, 0.7506], ["Ag", "2a", 0, 0, 0], ["Cl", "2d", 0, 0.5, 0.5], ["Cl", "4i", 0.2699, 0, 0.3626], ["Cl", "8j", 0.0527, 0.2398, 0.8542]], "relaxed_in": "r²SCAN+rVV10", "starting_structure": "a calculated one from the Alexandria database"}, "values": {"sites": {"Rb": {"Vzz_1e21_V_per_m2": 1.82, "asymmetry": 0.89, "isotope": "87Rb", "quadrupole_coupling_size_MHz": 5.89, "highest_NQR_line_MHz": 3.31}, "Ag": {"Vzz_1e21_V_per_m2": -8.08, "asymmetry": 0.02}, "Cl1": {"Vzz_1e21_V_per_m2": 56.4, "asymmetry": 0.04, "Vzz_axis": "towards a neighbouring Cl", "isotope": "35Cl", "quadrupole_coupling_size_MHz": 111, "highest_NQR_line_MHz": 55.7}, "Cl2": {"Vzz_1e21_V_per_m2": 26.1, "asymmetry": 0.02, "Vzz_axis": "towards a neighbouring Cl", "isotope": "35Cl", "quadrupole_coupling_size_MHz": 51.6, "highest_NQR_line_MHz": 25.8}, "Cl3": {"Vzz_1e21_V_per_m2": 25.8, "asymmetry": 0.06, "Vzz_axis": "towards a neighbouring Ag", "isotope": "35Cl", "quadrupole_coupling_size_MHz": 51.0, "highest_NQR_line_MHz": 25.5}}}, "ground_state": {"method": "r²SCAN+rVV10", "program": "dft", "energy_above_hull_meV_per_atom": 28, "magnetic_order": "none"}, "notes_on_the_results": {"notes": ["By Löwdin's projections, Cl1's p orbital along the axis of Vzz holds 1.07 electrons, and the two across it 1.95 each on average; Cl2's p orbital along the axis of Vzz holds 1.47 electrons, and the two across it 1.96 each on average; Cl3's p orbital along the axis of Vzz holds 1.54 electrons, and the two across it 1.97 each on average. These counts move charge from anions to cations, so they compare only between sites with like neighbours, and to about 0.03 electron. In our tests such counts followed large changes of a gradient, but not always those of about 10%.", "Where the asymmetry is near 1, Vzz's sign and axis say little."]}, "run_times": {"this_property": ["r²SCAN+rVV10 single point with electric field gradients (10 atoms, 144 k-points): 14 s on 16 vCPUs (Intel Xeon).", "r²SCAN+rVV10 single point (10 atoms, 144 k-points): 9 s on 16 vCPUs (Intel Xeon).", "Together these used 6.1 vCPU-minutes."]}}